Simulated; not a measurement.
{"film": "amorphous In–Hf oxide (In:Hf = 5:1)", "defect": "an oxygen vacancy", "method": "Plane-wave PAW DFT in our DFT code, at the one k-point (¼, ¼, ¼) and at the film's own fixed lattice. r²SCAN found the structures, with the middle of a smooth cutoff at 330 eV in the searches and then at 540 eV. HSE06, DD-PBE0 and HISS are single points at those structures, at 510 eV. DD-PBE0 has 1/ε∞ = 0.243 of exact exchange, by the film's calculated ε∞, and HISS is a double range-separated hybrid. An even number of electrons was relaxed without spin, and then tested for a lower magnetic state in r²SCAN, but in the hybrids only at saddles with a narrow gap. \"HSE06, relaxed\" is no single point, but has each structure converged again in HSE06. At each charge DFT relaxed starting structures about the site, and for a full shell that stayed there a learned potential proposed more. The lowest form at the site was taken, which needn't be the lowest in the cell. Where hops were searched, it then settled, step by step, into any lower minimum that it reaches with its electrons kept, either over less than 0.2 eV or, if that minimum is no hop away, by a way no higher than its lowest hop. Values are for the settled form unless they say otherwise. A vacancy lies at that O site of the perfect film which is left over when all O are matched to those by the least movement, so it can move while trapped electrons stay on some of the same metals. An ionised one often settles at another site, and its main level then includes that move. Annealing, which wasn't done, would let an ionised one find lower sites and the glass close up further about it, and so raise its levels. Where no other start held two electrons, some moved metals or an O by 1 to 3 Å to make room for them, and how fast such a form arises is unknown. A formation energy has the Fermi level at the conduction edge, counts O from ½O₂ and H from ½H₂ at rest, and has Kumagai and Oba's correction for a charge's images. A level (q/q′) is the Fermi level at which those charges tie. Levels are counted from the same method's conduction edge in the perfect cell, with its atoms at rest, so a negative one is in the gap and a positive one in the band. A hop moves an O or H by over 1.5 Å to another site, or changes what an H is bonded to. It keeps any trapped electrons at every minimum and saddle on its way, and in r²SCAN has a barrier back of at least 0.15 eV. Its barrier is r²SCAN's highest saddle over the start, with no zero-point energy or correction for images. Where it has several, those within 0.1 eV of that one were tested too, and some lower ones, as where its prefactor is large. Its rate adds the waiting time over any of them that lengthens the wait by a quarter or more in some method. An untested one may still be the slowest. A rate is along that one way, and counts no time in any minimum but the start. A hop's end may fall further. A single hop may be undone, so these aren't the activation energies of diffusion. Rates are from harmonic transition-state theory with quantum modes and no thermal expansion, times Skodje and Truhlar's tunnelling factor for a parabolic barrier. A prefactor is one saddle's rate divided by exp(−barrier/kT), so it includes the zero-point energy, which the barrier leaves out. Every method's rate has r²SCAN's prefactor, in which any other mode within 15 cm⁻¹ of zero counts as 15. A site that has no such form, as one that traps nothing, has no value. A hop is a site's lowest of its sort in r²SCAN, even where the defect would sooner ionise. A site has no value where none of that sort was converged, and may have none where its search suggests a lower one, so those that have one needn't be typical. Nor has it one in a method in which the hop is shallow, with a filled level at its start or a counted saddle over the conduction edge or within 0.3 eV of it. Two sites of a cell that give the same values, as where they lead to one form, count once. Each quantity is over the sites that have it in all the methods shown, and a method that lacks over a fifth of its sites isn't shown. Sites are grouped by the metals about the vacant site, the hydroxyl's O or the hydride, and for a level about the O that was taken out.", "film's_making": "The film is modelled by 6 cubic and periodic cells of 155 atoms, with no surface and no hydrogen of their own. They're fully oxidised (In at +3, Hf at +4), so no cation dopes them, and they have no carriers. A learned potential cooled each from a melt, at 30 K/ps from 1,900 to 700 K, at no pressure. Its cations began mixed at random, and cells so small can't show whether they would separate. 5 more of this film's cells were dropped for beginning to crystallise. r²SCAN relaxed the cells to zero pressure, though a cube keeps a shear stress, mostly of 1 to 2 GPa, and aged them: it put a vacancy (neutral, and +2) or a proton at each O, or a hydride beside each metal atom, relaxed, undid that and relaxed again, and kept forms that were over 0.04 eV lower with no O–O or metal–metal bond. A wider search can still find lower ones. A sputtered or ALD film isn't made so, and its structure may differ.", "known_errors": {"levels": "A random sample of defects was repeated, across some tens of amorphous oxides of In or Sn with various other cations. At the same structures, 34 r²SCAN levels differed in VASP by 0.03 eV, and 70 formation energies by 0.05 (root mean squares; 2 and 4% of the gap). From each method's conduction edge, 136 levels lay on average 0.53 eV higher in r²SCAN than in the RPA with G₀W₀'s edge, and 0.38 higher in HSE06 (20 and 14% of G₀W₀'s gap). DD-PBE0's and HISS's differed from the RPA's by 2 and 4% of it (root mean squares), though their gaps are 19 and 23% wider. None of those was a one-electron level, or that of a hydroxyl's own search. The following tests are of the same methods in amorphous In–Ga–Zn oxides, and not in this film. At 34 sites r²SCAN's search was repeated with twice the effort and another seed. Of their 60 forms, 49 kept their energy within 0.05 eV. Seven came out lower, by up to 0.4 eV (about 30% of r²SCAN's gap), and four higher, by up to 0.75. Forms in five compositions were relaxed again in cells eight times as large, in r²SCAN at the lower cutoff and with no new search. Some bare vacancies then gave their electrons to the band, and fell by 0.4 to 1.5 eV (30% of r²SCAN's gap or more), so the small cell can hold forms that a film wouldn't. They were all three neutral ones whose filled level lay within 0.3 eV of the conduction edge, three of 13 from there to 0.7, and seven of nine at +1 within 0.6, but none of 13 deeper forms. With electrons kept at the defect, 39 levels moved by 0.05 eV (root mean square; 4% of that gap), and 81 formation energies by 0.06, but 20 others, in which more than five atoms move over 0.5 Å, by 0.18 (15%). Where the ionised vacancy barely stays at its site, how far it settles depends on the search. ", "hops": "A random sample of defects was repeated, across some tens of amorphous oxides of In or Sn with various other cations. At the same structures, 55 r²SCAN barriers differed in VASP by 0.04 eV (root mean square; 5% of their mean). Against the RPA at the same structures, 227 barriers differed by 14% of their mean in r²SCAN, 8% in HSE06, 7% in DD-PBE0 and 18% in HISS (root mean squares). On average r²SCAN's were 7% lower, and HISS's 7% higher. The following tests are of the same methods in amorphous In–Ga–Zn oxides, and not in this film. At 34 sites r²SCAN's search was repeated with twice the effort and another seed. Of their 50 lowest barriers, 37 stayed within 0.05 eV. The rest moved by a median of 24%, and three several-fold, mostly as the defect began in another form. At the full cutoff and with opposite finite differences, 12 hops' r²SCAN prefactors moved by 0.08 of a decade (root mean square; 20%), but the harmonic approximation itself wasn't tested. Converged again in cells eight times as large, in r²SCAN at the lower cutoff, 61 barriers moved by 0.10 eV (root mean square; 12% of their mean), and most where the defect rearranges the film widely. Nine more had saddles whose filled level lay over r²SCAN's conduction edge or within 0.3 eV of it, and at least four of those ionised. Even with their electrons kept at the defect, the nine fell by 25% on average (17% in HSE06 at those structures), and two by over 75%. "}, "lab_check": {"levels": "Nothing that this method gives for defects in this film has been checked against measurements. Against six measured amorphous oxides with Sn or Mg, HSE06's gaps were on average 31% too narrow, and HISS's and DD-PBE0's 12 and 15% off (root mean squares). What follows is of the same method in oxides of In, Ga and Zn alone. We found no measured thermodynamic level or formation energy of this defect in an amorphous film, so those and their trends with composition are unchecked. In crystalline ZnO, each method makes the vacancy deep, with no stable +1 charge, as is observed. Its filled level's depth there was 32% (1.0 eV) less than its absorption peak's energy in HSE06, which misses our bar of 0.8 eV, and 9 to 11% less in DD-PBE0 and HISS. With no bar set, 53 neutral vacancies' filled levels in amorphous InGaZnO₄ were compared with the mean optical depths of states in two sorts of transistor, which were put down to vacancies only by comparison with DFT. On average HSE06's were 17 and 31% too shallow, DD-PBE0's 36 and 13% too deep, and HISS's within 15%. HSE06's gap of amorphous InGaZnO₄ is 21% under measured ones, and DD-PBE0's and HISS's are 8 to 9% over.", "hops": "Nothing that this method gives for defects in this film has been checked against measurements. Against six measured amorphous oxides with Sn or Mg, HSE06's gaps were on average 31% too narrow, and HISS's and DD-PBE0's 12 and 15% off (root mean squares). What follows is of the same method in oxides of In, Ga and Zn alone. We found no measured barrier or rate that is known to be this defect's, so these values are unchecked. Models of films' anneals and transistors' drift that were built on like calculations have missed their tests against measurements."}, "density_g/cm³": 7.47, "sites": "24 in 6 cells, each chosen at random, apart from its cell's others", "of_which_are_in_a_lower_form_of_their_cell,_to_which_the_defect_led,_and_needn't_be_typical": 1, "mean_gap_eV": {"HSE06": 2.51, "DD-PBE0": 3.15, "HISS": 3.42, "HSE06, relaxed": 2.57}, "sites_that_trap_no_further_electrons_in_r²SCAN,_which_alone_searched_them": 3, "other_sites_by_their_stable_charge_at_the_conduction_edge,_before_any_hop": {"r²SCAN": {"+2": 18, "0": 2}, "HSE06": {"+2": 17, "0": 3}, "DD-PBE0": {"+2": 13, "0": 7}, "HISS": {"+2": 13, "0": 7}, "HSE06, relaxed": {"+2": 17, "0": 2}}, "sites_whose_lowest_way_out_found_in_r²SCAN_is_to_ionise,_by_charge": {"0": 19}, "the level (+2/0) from the conduction edge, in eV": {"sites": 19, "mean": {"r²SCAN": 0.59, "HSE06": 0.43, "DD-PBE0": 0.14, "HISS": 0.16, "HSE06, relaxed": 0.4}, "standard_deviation": {"r²SCAN": 0.34, "HSE06": 0.35, "DD-PBE0": 0.35, "HISS": 0.39, "HSE06, relaxed": 0.34}, "least": {"r²SCAN": -0.12, "HSE06": -0.26, "DD-PBE0": -0.55, "HISS": -0.68, "HSE06, relaxed": -0.31}, "most": {"r²SCAN": 1.22, "HSE06": 1.05, "DD-PBE0": 0.76, "HISS": 0.78, "HSE06, relaxed": 1.01}, "HSE06's_mean_by_the_metals": {"In3": "0.22 at 5 sites", "In3Hf": "0.57 at 6 sites", "In4": "0.44 at 6 sites"}, "note": "It leaves out the 3 at which r²SCAN traps nothing, and so is probably too deep for the film as a whole. At 4 of those 19 sites it rests on a form that is shallow in r²SCAN, with a filled level over the conduction edge or within 0.3 eV of it, and half or more of such forms ionised in a larger cell of an In–Ga–Zn oxide."}, "the level (+2/0) from the conduction edge once each charge has made the most downhill of its lowest few hops, if any, in eV": {"sites": 19, "mean": {"r²SCAN": 0.74, "HSE06": 0.58, "DD-PBE0": 0.3, "HISS": 0.33, "HSE06, relaxed": 0.55}, "standard_deviation": {"r²SCAN": 0.32, "HSE06": 0.33, "DD-PBE0": 0.33, "HISS": 0.38, "HSE06, relaxed": 0.33}, "least": {"r²SCAN": 0.01, "HSE06": -0.19, "DD-PBE0": -0.48, "HISS": -0.58, "HSE06, relaxed": -0.21}, "most": {"r²SCAN": 1.22, "HSE06": 1.21, "DD-PBE0": 0.91, "HISS": 1.18, "HSE06, relaxed": 1.17}, "HSE06's_mean_by_the_metals": {"In3": "0.40 at 5 sites", "In3Hf": "0.80 at 6 sites", "In4": "0.55 at 6 sites"}, "note": "It leaves out the 3 at which r²SCAN traps nothing, and so is probably too deep for the film as a whole. At 4 of those 19 sites it rests on a form that is shallow in r²SCAN, with a filled level over the conduction edge or within 0.3 eV of it, and half or more of such forms ionised in a larger cell of an In–Ga–Zn oxide."}, "the level (+2/0) from the conduction edge with both charges at the chosen site, before any settling elsewhere, in eV": {"sites": 17, "mean": {"r²SCAN": 0.22, "HSE06": 0.04, "DD-PBE0": -0.25, "HISS": -0.27}, "standard_deviation": {"r²SCAN": 0.38, "HSE06": 0.39, "DD-PBE0": 0.39, "HISS": 0.44}, "least": {"r²SCAN": -0.62, "HSE06": -0.76, "DD-PBE0": -1.06, "HISS": -1.11}, "most": {"r²SCAN": 0.78, "HSE06": 0.68, "DD-PBE0": 0.4, "HISS": 0.47}, "HSE06's_mean_by_the_metals": {"In3": "0.12 at 5 sites", "In3Hf": "0.23 at 5 sites", "In4": "-0.20 at 6 sites"}, "note": "It leaves out the 3 at which r²SCAN traps nothing, and so is probably too deep for the film as a whole. At 3 of those 17 sites it rests on a form that is shallow in r²SCAN, with a filled level over the conduction edge or within 0.3 eV of it, and half or more of such forms ionised in a larger cell of an In–Ga–Zn oxide."}, "the formation energy at charge +2, in eV": {"sites": 23, "mean": {"HSE06": 2.59, "DD-PBE0": 3.18, "HISS": 3.58, "HSE06, relaxed": 2.65}, "standard_deviation": {"r²SCAN": 0.56, "HSE06": 0.52, "DD-PBE0": 0.53, "HISS": 0.53, "HSE06, relaxed": 0.53}, "most": {"r²SCAN": 4.07, "HSE06": 4.0, "DD-PBE0": 4.6, "HISS": 4.96, "HSE06, relaxed": 4.06}, "HSE06's_mean_by_the_metals": {"In2Hf": "2.34 at 3 sites", "In3": "2.64 at 5 sites", "In3Hf": "2.75 at 7 sites", "In4": "2.79 at 5 sites"}}, "the formation energy at charge 0, in eV": {"sites": 19, "mean": {"r²SCAN": 3.72, "HSE06": 3.43, "DD-PBE0": 3.45, "HISS": 3.88, "HSE06, relaxed": 3.42}, "standard_deviation": {"r²SCAN": 0.48, "HSE06": 0.48, "DD-PBE0": 0.48, "HISS": 0.55, "HSE06, relaxed": 0.48}, "least": {"r²SCAN": 2.39, "HSE06": 2.11, "HISS": 2.41, "HSE06, relaxed": 2.11}, "most": {"r²SCAN": 4.35, "HSE06": 4.11, "DD-PBE0": 4.12, "HISS": 4.75, "HSE06, relaxed": 4.1}, "HSE06's_mean_by_the_metals": {"In3": "3.07 at 5 sites", "In3Hf": "3.84 at 5 sites", "In4": "3.35 at 7 sites"}, "note": "At 4 of those 19 sites it rests on a form that is shallow in r²SCAN, with a filled level over the conduction edge or within 0.3 eV of it, and half or more of such forms ionised in a larger cell of an In–Ga–Zn oxide."}, "the trapped electrons' Kohn–Sham level, where it's the highest filled one, at charge 0, from the conduction edge, in eV": {"sites": 19, "mean": {"r²SCAN": -0.63, "HSE06": -1.1, "DD-PBE0": -1.71, "HISS": -1.54, "HSE06, relaxed": -1.21}, "standard_deviation": {"r²SCAN": 0.36, "HSE06": 0.45, "DD-PBE0": 0.46, "HISS": 0.56, "HSE06, relaxed": 0.37}, "least": {"r²SCAN": -1.1, "HSE06": -1.69, "DD-PBE0": -2.32, "HISS": -2.25, "HSE06, relaxed": -1.77}, "most": {"r²SCAN": 0.16, "HSE06": -0.06, "DD-PBE0": -0.62, "HISS": -0.18, "HSE06, relaxed": -0.46}, "HSE06's_mean_by_the_metals": {"In3": "-1.18 at 5 sites", "In3Hf": "-0.99 at 5 sites", "In4": "-1.06 at 7 sites"}, "note": "It leaves out any site whose level is buried in the valence band in one of these methods, and so may be too shallow. At 4 of those 19 sites it rests on a form that is shallow in r²SCAN, with a filled level over the conduction edge or within 0.3 eV of it, and half or more of such forms ionised in a larger cell of an In–Ga–Zn oxide."}, "the barrier of the lowest hop found at charge +2 (the vacancy moves), in eV": {"sites": 21, "mean": {"r²SCAN": 0.52, "HSE06": 0.51, "DD-PBE0": 0.51, "HISS": 0.53, "HSE06, relaxed": 0.5}, "standard_deviation": {"r²SCAN": 0.26, "HSE06": 0.31, "DD-PBE0": 0.3, "HISS": 0.39, "HSE06, relaxed": 0.32}, "least": {"r²SCAN": 0.22, "HSE06": 0.13, "DD-PBE0": 0.15, "HISS": -0.02, "HSE06, relaxed": 0.08}, "most": {"r²SCAN": 1.17, "HSE06": 1.26, "DD-PBE0": 1.26, "HISS": 1.43, "HSE06, relaxed": 1.26}, "HSE06's_mean_by_the_metals": {"In2Hf": "0.80 at 3 sites", "In3": "0.43 at 5 sites", "In3Hf": "0.37 at 6 sites", "In4": "0.38 at 4 sites"}}, "log10 of the rate per second of the lowest hop found at charge +2 (the vacancy moves), at 100 °C": {"sites": 19, "mean": {"r²SCAN": 5.3, "HSE06": 5.4, "DD-PBE0": 5.4, "HISS": 5.0, "HSE06, relaxed": 5.5}, "standard_deviation": {"r²SCAN": 3.6, "HSE06": 3.9, "DD-PBE0": 3.9, "HISS": 4.6, "HSE06, relaxed": 4.0}, "note": "At 1 of the 24 sites the hop is too fast for the theory in some method, and the mean takes its formula's rate all the same, up to kT/h."}, "log10 of the rate per second of the lowest hop found at charge +2 (the vacancy moves), at 250 °C": {"sites": 19, "mean": {"r²SCAN": 7.4, "HSE06": 7.5, "DD-PBE0": 7.5, "HISS": 7.2, "HSE06, relaxed": 7.6}, "standard_deviation": {"r²SCAN": 2.6, "HSE06": 2.8, "DD-PBE0": 2.7, "HISS": 3.2, "HSE06, relaxed": 2.8}, "note": "At 2 of the 24 sites the hop is too fast for the theory in some method, and the mean takes its formula's rate all the same, up to kT/h."}, "log10 of the rate per second of the lowest hop found at charge +2 (the vacancy moves), at 400 °C": {"sites": 19, "mean": {"r²SCAN": 8.5, "HSE06": 8.6, "DD-PBE0": 8.6, "HISS": 8.4, "HSE06, relaxed": 8.7}, "standard_deviation": {"r²SCAN": 2.1, "HSE06": 2.1, "DD-PBE0": 2.1, "HISS": 2.5, "HSE06, relaxed": 2.2}, "note": "At 3 of the 24 sites the hop is too fast for the theory in some method, and the mean takes its formula's rate all the same, up to kT/h."}, "the barrier of the lowest hop found at charge 0 (the vacancy moves), in eV": {"sites": 8, "mean": {"DD-PBE0": 1.56}, "standard_deviation": {"DD-PBE0": 0.4}, "least": {"DD-PBE0": 0.87}, "most": {"DD-PBE0": 2.1}, "note": "In r²SCAN the defect would probably ionise first at 7 of them, and the hop is shallow at 8 of them, where a larger cell would probably lower its barrier."}, "log10 of the rate per second of the lowest hop found at charge 0 (the vacancy moves), at 100 °C": {"sites": 8, "mean": {"DD-PBE0": -7.3}, "standard_deviation": {"DD-PBE0": 5.8}}, "log10 of the rate per second of the lowest hop found at charge 0 (the vacancy moves), at 250 °C": {"sites": 8, "mean": {"DD-PBE0": -1.3}, "standard_deviation": {"DD-PBE0": 4.2}}, "log10 of the rate per second of the lowest hop found at charge 0 (the vacancy moves), at 400 °C": {"sites": 8, "mean": {"DD-PBE0": 2.0}, "standard_deviation": {"DD-PBE0": 3.4}}}